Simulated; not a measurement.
{"formula": "TlPbIrO4", "space_group": "Imma", "property": "band gap", "method": {"name": "HSE06, without phonons or spin–orbit coupling, but for the values that name the coupling", "program": "dft", "known_error": "In our tests HSE06 closed several narrow gaps, of up to 0.3 eV, and an optical one of 0.75 eV. A zero can also be false where the real crystal has a lower symmetry."}, "notes": ["The calculation keeps the crystal's symmetry, so it could miss a gap that needs orbitals or charges to order, or atoms to pair."], "caution": "The crystal's structure or ground state is in some doubt; see the notes after the results.", "structure": {"cell": {"a": 6.35, "b": 7.53, "c": 9.365}, "sites": [["Tl", "4e", 0, 0.25, 0.644], ["Pb", "4a", 0, 0, 0], ["Ir", "4c", 0.25, 0.25, 0.25], ["O", "8h", 0, 0.0856, 0.2465], ["O", "8i", 0.2357, 0.25, 0.0398]], "relaxed_in": "r²SCAN", "starting_structure": "a calculated one from the Alexandria database"}, "values": {"band_gap_eV": 0.0, "band_gap_with_spin_orbit_eV": 0.0}, "ground_state": {"method": "r²SCAN", "program": "dft", "energy_above_hull_meV_per_atom": 90, "band_gap_eV": 0.0, "band_gap_with_spin_orbit_eV": 0.0, "magnetic_order": "none"}, "notes_on_the_results": {"notes": ["The valence and conduction bands overlap, by at least 0.05 eV.", "When HSE06 is made self-consistent with spin–orbit coupling, any gap is still under 0.05 eV.", "The remaining notes are on the crystal's structure and ground state.", "The ground state's bands, in r²SCAN, touch or overlap only slightly, and that functional can close a real gap."]}, "run_times": {"this_property": ["HSE06 single point with band energies (14 atoms, 75 k-points, bands at 15 k-points): 50 s on 16 vCPUs (Intel Xeon).", "HSE06 single point (14 atoms, 75 k-points): 45 s on 16 vCPUs (Intel Xeon).", "HSE06+SOC single point with band energies (14 atoms, 75 k-points, bands at 3 k-points): 3.4 min on 32 vCPUs (Intel Xeon).", "Together these used 2.2 vCPU-hours."]}}